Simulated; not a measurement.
{"formula": "FeRu5", "space_group": "Amm2", "property": "plasma frequency and Fermi velocity", "method": {"name": "r²SCAN", "program": "The DFT code and BoltzTraP2 26.3.1", "known_error": "In our tests on 28 metals, its plasma frequencies missed the measured ones by 13% in the median and were mostly too high, most of all in the magnets Fe and FeSn, at 1.7 and 2.6 times the measured."}, "notes": ["BoltzTraP2 interpolated the bands from 2636 irreducible k-points. The sums over the Fermi surface are at 300 K, without spin–orbit coupling. The plasma frequency is Drude's, unscreened. All electrons are taken to have one mean free path λ, which isn't calculated. Correlations that make electrons heavier are left out.", "These are the figures of the magnetic order that is given, and can change much with that order.", "The remaining notes are on the crystal's structure and ground state.", "r²SCAN puts the magnetic metals Cr, Fe and Co too low in energy beside many of their compounds, so one that has been made can seem unstable, most of all where that element is among its competing phases.", "r²SCAN can give a metal moments that are too large, or that the real one lacks, and can choose the wrong order."], "values": {"plasma_frequency_eV": 4.24, "rms_fermi_velocity_1e5_m_per_s": 3.53, "resistivity_times_mean_free_path_1e-16_ohm_m2": 11.1, "lowest_plasma_frequency_eV": 3.8, "highest_plasma_frequency_eV": 4.9, "resistivity_times_mean_free_path_along_best_axis_1e-16_ohm_m2": 8.57, "resistivity_times_mean_free_path_along_worst_axis_1e-16_ohm_m2": 13.2}, "structure": {"cell": {"a": 4.244, "b": 2.705, "c": 13.862}, "sites": [["Fe", "2a", 0, 0, 0], ["Ru", "2a", 0, 0, 0.3355], ["Ru", "2a", 0, 0, 0.6671], ["Ru", "2b", 0.5, 0, 0.1117], ["Ru", "2b", 0.5, 0, 0.448], ["Ru", "2b", 0.5, 0, 0.78]], "relaxed_in": "r²SCAN", "starting_structure": "a calculated one from the Alexandria database"}, "ground_state": {"method": "r²SCAN", "program": "dft", "energy_above_hull_meV_per_atom": 52, "magnetic_order": "antiferromagnetic"}, "notes_on_the_results": {"notes": ["The plasma frequency is 4.90 eV along b, 3.93 along c and 3.80 along a, with a root mean square of 4.24. On their own k-mesh, these sums have 0.73 states per eV and atom at the Fermi level.", "The resistivity times λ is 8.57 × 10⁻¹⁶ Ω m² along b, 12.7 along a and 13.2 along c, with a harmonic mean of 11.1."]}, "run_times": {"this_property": ["r²SCAN single point with band energies, 14 runs (12 atoms, 540 k-points, spin-polarised): from 44 s (bands at 140 k-points) to 89 s (bands at 440 k-points) on 16 vCPUs (AMD EPYC), summing to 16 min.", "BoltzTraP2, band interpolation and Boltzmann transport, 4 runs (12 atoms, 22 bands): from 8 s (140 irreducible k-points) to 60 s (2,636 irreducible k-points) on 4 vCPUs (AMD EPYC), summing to 93 s.", "Together these used 4.5 vCPU-hours."]}}